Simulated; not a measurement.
{"formula": "Cd5Mn3Cl16", "space_group": "Cm", "property": "electric field gradients and quadrupole couplings", "method": {"name": "r²SCAN+U+rVV10 (U = 1.7 eV on Mn)", "program": "dft", "known_error": "In our tests on 74 crystals, none a known magnet or with a U, 83 quadrupole couplings lay typically 10% from the measured ones, but small ones can be far off, and in four salts with nearly degenerate d orbitals Fe's Mössbauer splittings were mostly 1.6 to 3 times too large."}, "notes": ["The gradients are for atoms at rest. Vzz is the tensor's principal value of largest size. A coupling is the size of eQVzz/h, for the isotope's tabulated quadrupole moment Q (Stone, IAEA, INDC(NDS)-0833, 2021). A site's number counts its element's sites in the structure's order.", "The gradients are those of the magnetic state, whose order, uneven filling of the orbitals or slight distortion can give a site a gradient or an asymmetry that the structure's symmetry forbids. Where it makes a site's atoms differ, the largest is given. An NQR line leaves out the hyperfine field of that order, which would split it.", "The remaining notes are on the crystal's structure and ground state.", "In our tests on five chlorides and bromides, the gap in r²SCAN with a U was up to 1.5 eV too narrow.", "r²SCAN+U+rVV10 can choose the wrong magnetic order, or give one to a crystal that really has none."], "caution": "Some of these results are doubtful; see the notes after them.", "structure": {"cell": {"a": 13.024, "b": 7.499, "c": 11.881, "beta": 90.47}, "sites": [["Cd", "2a", 0, 0, 0], ["Cd", "2a", 0.1669, 0, 0.736], ["Cd", "2a", 0.5003, 0, 0.2333], ["Cd", "4b", 0.4159, 0.2476, 0.4999], ["Mn", "2a", 0.6632, 0, 0.5001], ["Mn", "4b", 0.2475, 0.2477, 0.001], ["Cl", "2a", 0.1703, 0, 0.1208], ["Cl", "2a", 0.3237, 0, 0.879], ["Cl", "2a", 0.3383, 0, 0.3699], ["Cl", "2a", 0.5039, 0, 0.6234], ["Cl", "2a", 0.6698, 0, 0.1176], ["Cl", "2a", 0.826, 0, 0.3831], ["Cl", "2a", 0.8263, 0, 0.8865], ["Cl", "2a", 0.9924, 0, 0.6275], ["Cl", "4b", 0.0815, 0.2633, 0.374], ["Cl", "4b", 0.089, 0.2424, 0.875], ["Cl", "4b", 0.2474, 0.2593, 0.621], ["Cl", "4b", 0.4093, 0.2556, 0.1223]], "relaxed_in": "r²SCAN+U+rVV10 (U = 1.7 eV on Mn)", "starting_structure": "a calculated one from the Alexandria database"}, "values": {"sites": {"Cd1": {"Vzz_1e21_V_per_m2": -1.83, "asymmetry": 0.72}, "Cd2": {"Vzz_1e21_V_per_m2": 0.55, "asymmetry": 0.81}, "Cd3": {"Vzz_1e21_V_per_m2": -0.65, "asymmetry": 0.27}, "Cd4": {"Vzz_1e21_V_per_m2": 1.56, "asymmetry": 0.58}, "Mn1": {"Vzz_1e21_V_per_m2": -0.24, "asymmetry": 0.41, "isotope": "55Mn", "quadrupole_coupling_size_MHz": 1.9, "highest_NQR_line_MHz": 0.552}, "Mn2": {"Vzz_1e21_V_per_m2": 0.72, "asymmetry": 0.42, "isotope": "55Mn", "quadrupole_coupling_size_MHz": 5.73, "highest_NQR_line_MHz": 1.67}, "Cl1": {"Vzz_1e21_V_per_m2": -2.77, "asymmetry": 0.2, "Vzz_axis": "at 52° to its shortest bond (to Mn)", "isotope": "35Cl", "quadrupole_coupling_size_MHz": 5.47, "highest_NQR_line_MHz": 2.75}, "Cl2": {"Vzz_1e21_V_per_m2": -2.69, "asymmetry": 0.35, "Vzz_axis": "at 54° to its shortest bond (to Mn)", "isotope": "35Cl", "quadrupole_coupling_size_MHz": 5.32, "highest_NQR_line_MHz": 2.71}, "Cl3": {"Vzz_1e21_V_per_m2": -2.35, "asymmetry": 0.13, "Vzz_axis": "at 65° to its shortest bond (to Cd)", "isotope": "35Cl", "quadrupole_coupling_size_MHz": 4.64, "highest_NQR_line_MHz": 2.33}, "Cl4": {"Vzz_1e21_V_per_m2": -2.29, "asymmetry": 0.04, "Vzz_axis": "at 39° to its shortest bond (to Mn)", "isotope": "35Cl", "quadrupole_coupling_size_MHz": 4.52, "highest_NQR_line_MHz": 2.26}, "Cl5": {"Vzz_1e21_V_per_m2": -9.75, "asymmetry": 0.65, "Vzz_axis": "at 80° to its shortest bond (to Mn)", "isotope": "35Cl", "quadrupole_coupling_size_MHz": 19.3, "highest_NQR_line_MHz": 10.3}, "Cl6": {"Vzz_1e21_V_per_m2": -2.82, "asymmetry": 0.03, "Vzz_axis": "at 43° to its shortest bond (to Mn)", "isotope": "35Cl", "quadrupole_coupling_size_MHz": 5.58, "highest_NQR_line_MHz": 2.79}, "Cl7": {"Vzz_1e21_V_per_m2": -3.15, "asymmetry": 0.22, "Vzz_axis": "at 54° to its shortest bond (to Mn)", "isotope": "35Cl", "quadrupole_coupling_size_MHz": 6.22, "highest_NQR_line_MHz": 3.13}, "Cl8": {"Vzz_1e21_V_per_m2": -9.97, "asymmetry": 0.65, "Vzz_axis": "at 78° to its shortest bond (to Cd)", "isotope": "35Cl", "quadrupole_coupling_size_MHz": 19.7, "highest_NQR_line_MHz": 10.5}, "Cl9": {"Vzz_1e21_V_per_m2": -2.54, "asymmetry": 0.44, "Vzz_axis": "at 48° to its shortest bond (to Mn)", "isotope": "35Cl", "quadrupole_coupling_size_MHz": 5.01, "highest_NQR_line_MHz": 2.59}, "Cl10": {"Vzz_1e21_V_per_m2": -2.57, "asymmetry": 0.38, "Vzz_axis": "at 49° to its shortest bond (to Mn)", "isotope": "35Cl", "quadrupole_coupling_size_MHz": 5.07, "highest_NQR_line_MHz": 2.6}, "Cl11": {"Vzz_1e21_V_per_m2": -10.0, "asymmetry": 0.65, "Vzz_axis": "at 79° to its shortest bond (to Mn)", "isotope": "35Cl", "quadrupole_coupling_size_MHz": 19.8, "highest_NQR_line_MHz": 10.6}, "Cl12": {"Vzz_1e21_V_per_m2": -9.78, "asymmetry": 0.62, "Vzz_axis": "at 78° to its shortest bond (to Mn)", "isotope": "35Cl", "quadrupole_coupling_size_MHz": 19.3, "highest_NQR_line_MHz": 10.3}}}, "ground_state": {"method": "r²SCAN+U+rVV10", "program": "dft", "energy_above_hull_meV_per_atom": 10, "magnetic_order": "ferrimagnetic", "kind_of_order_is_decided_in_this_method": false}, "notes_on_the_results": {"notes": ["By Löwdin's projections, Cl11's p orbital along the axis of Vzz holds 1.97 electrons, and the two across it 1.85 each on average; Cl12's p orbital along the axis of Vzz holds 1.97 electrons, and the two across it 1.85 each on average; Cl8's p orbital along the axis of Vzz holds 1.97 electrons, and the two across it 1.86 each on average. These counts move charge from anions to cations, so they compare only between sites with like neighbours, and to about 0.03 electron. In our tests an imbalance of under 0.2 electron followed the gradient poorly.", "Where the asymmetry is near 1, Vzz's sign and axis say little.", "The remaining notes are on the crystal's structure and ground state.", "The magnetic order is undecided, since the lowest states are too close to rank with confidence."]}, "run_times": {"this_property": ["r²SCAN+U+rVV10 single point with electric field gradients (24 atoms, 90 k-points, spin-polarised): 98 s on 16 vCPUs (Intel Xeon).", "r²SCAN+U+rVV10 single point (24 atoms, 90 k-points, spin-polarised): 70 s on 16 vCPUs (AMD EPYC).", "Together these used 45 vCPU-minutes."]}}